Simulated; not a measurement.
{"formula": "HfZr3N4", "space_group": "R-3m", "property": "band gap", "method": {"name": "HSE06, without phonons or spin–orbit coupling", "program": "dft", "known_error": "In our tests HSE06 closed several narrow gaps, of up to 0.3 eV, and an optical one of 0.75 eV. A zero can also be false where the real crystal has a lower symmetry."}, "notes": ["The calculation keeps the crystal's symmetry, so it could miss a gap that needs orbitals or charges to order, or atoms to pair."], "values": {"band_gap_eV": 0.0}, "structure": {"cell": {"a": 3.231, "c": 31.705}, "sites": [["Hf", "3a", 0, 0, 0], ["Zr", "3b", 0, 0, 0.5], ["Zr", "6c", 0, 0, 0.2501], ["N", "6c", 0, 0, 0.1249], ["N", "6c", 0, 0, 0.3733]], "relaxed_in": "r²SCAN", "starting_structure": "a calculated one from the Alexandria database"}, "ground_state": {"method": "r²SCAN", "program": "dft", "energy_above_hull_meV_per_atom": 33, "band_gap_eV": 0.0, "band_gap_with_spin_orbit_eV": 0.0, "magnetic_order": "none"}, "run_times": {"this_property": ["HSE06 single point with band energies (8 atoms, 169 k-points, bands at 7 k-points): 4.0 min on 16 vCPUs (AMD EPYC)."]}}